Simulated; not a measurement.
{"formula": "Ba4CaNb3O12", "space_group": "Im-3m", "property": "Bader charges", "method": {"name": "r²SCAN, with Bader's analysis of the density", "program": "our DFT code", "known_error": "In our tests on over 100 crystals, our DFT code's and VASP's mean charges of an element differed by 0.01 e in the median, and by about 0.3 e at most, in perchlorates, where our DFT code's match a calculation with all the electrons."}, "notes": ["A Bader charge is not an oxidation state: in a salt it's usually smaller, and in an alloy it also counts how the atoms share the space.", "Our own script averages the atoms' charges, and gives any maximum of the density on a bond between two like atoms of a non-metal or metalloid to those atoms.", "Electrons between the atoms, as in an electride, count as an atom's unless the density has a maximum there.", "The remaining notes are on the crystal's structure and ground state.", "Without a U, r²SCAN can turn an insulating oxide or halide with moments into a metal.", "r²SCAN can give a metal moments that are too large, or that the real one lacks, and can choose the wrong order."], "caution": "The crystal's structure or ground state is in some doubt; see the notes after the results.", "values": {"mean_charges_e": {"Ba": 1.59, "Ca": 1.54, "Nb": 2.71, "O": -1.34}, "mean_basin_volumes_Å3": {"Ba": 22.3, "Ca": 10.3, "Nb": 9.3, "O": 13.4}}, "structure": {"cell": {"a": 8.328}, "sites": [["Ba", "8c", 0.25, 0.25, 0.25], ["Ca", "2a", 0, 0, 0], ["Nb", "6b", 0, 0.5, 0.5], ["O", "12d", 0.25, 0, 0.5], ["O", "12e", 0.2687, 0, 0]], "relaxed_in": "r²SCAN", "starting_structure": "a calculated one from the Alexandria database"}, "ground_state": {"method": "r²SCAN", "program": "our DFT code", "energy_above_hull_meV_per_atom": 35, "magnetic_order": "ferromagnetic", "kind_of_order_is_decided_in_this_method": false}, "notes_on_the_results": {"notes": ["The remaining notes are on the crystal's structure and ground state.", "The magnetic order is undecided, since the lowest states are too close to rank with confidence.", "The ground state's Fermi level lies about 0.4 eV above a gap of about 3.0 eV, with 1 electron between them for every 20 atoms. A functional without exact exchange, or a high symmetry, can spread out a carrier that the real crystal traps."]}, "run_times": {"this_property": ["Our DFT code, r²SCAN single point with Bader charges (20 atoms, 7×7×7 k-mesh, spin-polarised): 23 s on 16 vCPUs (AMD EPYC)."]}}